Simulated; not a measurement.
{"material": "amorphous SiO₂/largely crystalline HfO₂ with an oxide layer of 75% Sn and 25% Al", "family": "dipole layers between amorphous silica and largely crystalline hafnia", "design": {"dopant": "Sn", "codopant": "Al", "share": 25}, "added_cations_1e14_per_cm2": {"Al": 1.81, "Sn": 5.44}, "method": "Learned potentials made this structure. NEP89 quenched the two films, and PET-MAD relaxed them, and then, with every mass set to 25 u, melted the middle of the stack at 5000 K, held it at 3200 K for 4.5 ps, cooled it to 1400 K in 9 ps and then to 100 K, and relaxed it. r²SCAN at 500 eV (PAW, Γ point, dipole correction) then relaxed it for up to 12 steps, towards 0.12 eV/Å. Atoms tagged 0 stayed where the potentials put them, and those tagged 2 moved as one body. The undoped stacks' and crystalline oxides' values were calculated beforehand in the DFT code, with the same PAW files. A threshold shift is the vacuum step of a blank, which is the same stack with a layer of HfO₂, less this stack's.", "check_against_measurements": "This method missed its check: for six elements, differences between mean shifts were 0.32 V off, where 0.25 was allowed and predicting no change gives 0.44. That supports a large change's direction, and not its size. The other quantities are unchecked. Measured with Al alone, in other stacks: +40 mV for each 10¹⁴/cm² (Suarez-Segovia et al., IEEE Electron Device Letters), and +0.12 V for 0.56 nm of its oxide (Zheng et al., IEEE Transactions on Electron Devices, 2022). No measured shift was compared for Sn.", "limits": "There is no silicon channel, gate metal or fixed charge, and the layer was put at the interface by hand. The potentials have no explicit long-range electrostatics. PET-MAD's energies favour large dipoles more than r²SCAN's do, so it probably exaggerates differences between layers. The slab's free faces can set its gap. The melt's height is fixed by an assumed volume for each oxide, which the added thickness mostly repeats.", "note": "This is one small glass. Its step scatters from glass to glass by 0.6 to 1.2 V, depending on the layer, so only the mean of many is a prediction. A state's shares are as the DFT code divides it among the atoms, and another division would give other shares.", "zero_of_the_shifts": "The blank only adds HfO₂ to HfO₂, which should shift nothing, yet its vacuum step lies 0.26 ± 0.05 V from that of the stack with no layer, for an unknown cause. So the zero of these shifts is unsure by about that much, and those from the blank were mostly more negative than the measured ones.", "threshold_shift_of_all_cells_V": {"mean": 0.015, "standard_error": 0.067, "cells": 117, "mean_from_the_stack_with_no_layer": 0.282}, "r2SCAN": {"vacuum_step_hafnia_less_silica_eV": -1.416, "slab_gap_eV": 3.17, "highest_filled_state_shares": {"O": 0.96, "Si": 0.0, "Hf": 0.04, "Sn": 0.0, "Al": 0.0}, "lowest_empty_state_shares": {"O": 0.56, "Si": 0.02, "Hf": 0.05, "Sn": 0.33, "Al": 0.03}, "threshold_shift_V": 0.869, "largest_force_left_eV_per_angstrom": 0.104, "dopants": {"Al": {"effective_coordination_number": 3.92, "oxygen_bond_angstrom": 1.786, "share_of_its_oxygens_on_Si": 0.14, "share_of_its_oxygens_on_Hf": 0.43}, "Sn": {"effective_coordination_number": 5.15, "oxygen_bond_angstrom": 2.031, "share_of_its_oxygens_on_Si": 0.21, "share_of_its_oxygens_on_Hf": 0.75}}, "Si_O_Si_bridges": 44, "oxygens_on_one_Si": 8, "O_O_bonds": 0}, "structure_from_the_learned_potentials": {"cell_angstrom": [10.5, 10.5, 29.0], "elements": "O O Si Si O O O O O Si O O O Si Si Si O O Si O Si O O Si O Si O Si O O O O O O O Si Si O Si O Si Si Si O O O Si Si O Si O O O O Si O O Si O O O O O O Si O O O O O Si O Hf O O O O Hf Hf Hf O O O O O Hf O Hf O Hf O O O O Hf Hf O O Hf O O O Hf Hf Hf O O O O Hf O O Hf O O Hf Hf O O O O O O O O Hf O Hf O O O O Hf O O O Hf Hf O Hf O O Hf O O O O O O O Sn Sn O Al Sn O Al Sn O Sn O Sn O O O O O", "tags": "01011100010100111110101100111011011000000010000101000001101110110101001122121222111121212111222212121112122211222112112212211112111212212221121211111111111111111111111", "positions_angstrom": [[4.548, 9.423, 6.198], [9.845, 3.484, 9.254], [1.286, 8.733, 8.807], [0.24, 2.192, 9.739], [1.638, 0.746, 15.039], [3.875, 1.781, 10.899], [8.358, 1.677, 8.368], [8.595, 7.397, 7.661], [8.01, 4.345, 7.473], [4.283, 5.349, 9.876], [7.079, 8.586, 5.708], [4.037, 0.04, 20.156], [4.397, 6.359, 8.585], [4.321, 5.8, 7.088], [5.634, 6.687, 12.443], [2.869, 0.167, 14.174], [8.955, 8.952, 9.935], [7.637, 4.731, 11.641], [8.285, 6.223, 11.57], [0.946, 1.65, 8.35], [9.336, 7.558, 9.121], [2.76, 8.645, 8.119], [5.991, 1.404, 9.616], [4.084, 2.404, 12.393], [8.089, 6.135, 5.482], [7.242, 4.876, 6.129], [7.102, 7.284, 12.015], [4.625, 2.313, 9.567], [3.846, 1.329, 13.576], [6.336, 0.711, 5.226], [5.014, 6.064, 11.093], [2.741, 5.027, 10.254], [6.229, 2.314, 7.265], [7.566, 3.379, 13.858], [3.019, 3.622, 12.521], [0.662, 1.818, 6.739], [0.393, 9.435, 6.132], [3.767, 2.085, 8.2], [6.037, 2.273, 5.668], [2.039, 2.406, 6.163], [8.977, 3.139, 7.937], [6.831, 1.205, 8.266], [1.442, 9.037, 11.847], [0.237, 0.528, 5.833], [6.647, 10.227, 7.645], [4.456, 2.57, 5.527], [3.451, 2.866, 6.782], [0.622, 6.331, 12.67], [1.895, 8.942, 5.69], [2.002, 4.079, 11.343], [9.952, 2.892, 6.654], [6.951, 3.549, 5.156], [3.434, 4.455, 7.065], [9.718, 8.455, 5.539], [8.378, 7.651, 6.074], [4.989, 3.902, 9.607], [9.865, 1.183, 10.628], [3.227, 8.516, 6.545], [5.118, 7.365, 15.911], [9.521, 6.58, 12.579], [2.504, 9.716, 12.876], [3.613, 6.975, 6.218], [5.568, 3.028, 12.352], [5.974, 5.431, 13.483], [6.135, 9.835, 6.148], [8.758, 6.366, 10.04], [0.512, 7.299, 8.984], [1.553, 7.414, 11.877], [0.296, 9.447, 7.745], [5.799, 5.492, 6.522], [6.68, 4.099, 12.804], [1.522, 9.454, 10.263], [1.544, 0.129, 22.314], [5.379, 8.883, 21.835], [9.0, 8.605, 18.122], [0.175, 0.133, 23.787], [3.955, 9.091, 17.938], [9.381, 1.878, 23.414], [1.543, 7.129, 22.313], [9.381, 8.877, 23.417], [1.414, 2.759, 10.665], [1.405, 1.555, 18.0], [1.27, 3.623, 20.075], [4.015, 7.173, 19.782], [5.424, 7.132, 23.793], [8.073, 0.008, 17.89], [8.236, 0.128, 23.842], [2.467, 7.137, 18.402], [2.656, 1.879, 22.03], [10.399, 5.332, 19.736], [9.475, 2.416, 17.789], [9.305, 2.174, 15.003], [0.176, 7.132, 23.787], [8.235, 3.629, 23.841], [4.128, 8.877, 23.418], [6.792, 7.129, 22.319], [6.301, 5.707, 18.137], [0.128, 5.385, 21.83], [3.076, 3.317, 17.798], [7.904, 1.879, 22.031], [6.895, 10.477, 15.889], [1.254, 0.216, 20.234], [7.843, 3.62, 18.386], [1.543, 3.629, 22.313], [5.235, 8.923, 19.76], [8.235, 7.128, 23.844], [5.424, 0.131, 23.792], [7.904, 5.38, 22.03], [6.881, 1.727, 18.292], [5.344, 1.76, 19.68], [7.906, 8.878, 22.031], [5.424, 3.631, 23.793], [4.128, 5.378, 23.419], [3.756, 5.405, 17.91], [9.313, 7.123, 20.13], [4.128, 1.878, 23.42], [5.318, 5.144, 16.283], [3.763, 5.416, 15.017], [0.129, 8.883, 21.83], [5.378, 5.384, 21.836], [6.519, 7.2, 20.208], [0.175, 3.63, 23.785], [2.983, 3.63, 23.841], [1.31, 7.078, 20.145], [7.243, 4.09, 16.419], [0.007, 2.019, 19.67], [4.557, 3.388, 16.571], [6.793, 0.128, 22.32], [6.547, 0.035, 20.189], [1.529, 3.515, 16.316], [6.527, 3.693, 20.055], [2.984, 0.128, 23.842], [3.374, 7.247, 14.685], [0.128, 1.884, 21.828], [2.657, 8.879, 22.027], [1.391, 8.954, 18.362], [9.38, 5.379, 23.415], [6.792, 3.629, 22.319], [5.377, 1.884, 21.835], [5.022, 5.35, 19.7], [9.353, 0.226, 19.461], [2.982, 7.129, 23.84], [10.371, 8.882, 19.723], [2.656, 5.379, 22.029], [1.059, 5.61, 18.058], [9.218, 3.585, 19.992], [9.381, 0.122, 16.305], [6.532, 8.919, 18.045], [3.731, 9.586, 15.108], [0.791, 4.878, 12.014], [0.961, 5.456, 15.977], [9.064, 10.164, 11.529], [1.335, 6.402, 14.137], [8.516, 3.786, 15.211], [5.321, 9.288, 16.363], [4.074, 3.525, 19.629], [8.337, 0.58, 14.833], [7.838, 7.079, 18.689], [3.97, 1.461, 18.105], [2.628, 0.043, 18.707], [4.58, 7.651, 13.123], [0.32, 1.725, 16.243], [0.032, 9.403, 12.513], [8.093, 0.113, 13.16], [9.688, 5.029, 15.37], [2.114, 7.153, 16.364], [8.891, 5.423, 18.276]]}, "structure_after_r2SCAN": {"cell_angstrom": [10.5, 10.5, 29.0], "elements": "O O Si Si O O O O O Si O O O Si Si Si O O Si O Si O O Si O Si O Si O O O O O O O Si Si O Si O Si Si Si O O O Si Si O Si O O O O Si O O Si O O O O O O Si O O O O O Si O Hf O O O O Hf Hf Hf O O O O O Hf O Hf O Hf O O O O Hf Hf O O Hf O O O Hf Hf Hf O O O O Hf O O Hf O O Hf Hf O O O O O O O O Hf O Hf O O O O Hf O O O Hf Hf O Hf O O Hf O O O O O O O Sn Sn O Al Sn O Al Sn O Sn O Sn O O O O O", "tags": "01011100010100111110101100111011011000000010000101000001101110110101001122121222111121212111222212121112122211222112112212211112111212212221121211111111111111111111111", "positions_angstrom": [[4.548, 9.423, 6.198], [9.85, 3.483, 9.252], [1.286, 8.733, 8.807], [0.251, 2.197, 9.734], [1.854, 0.642, 14.926], [3.892, 1.832, 10.872], [8.358, 1.677, 8.368], [8.595, 7.397, 7.661], [8.01, 4.345, 7.473], [4.369, 5.314, 9.853], [7.079, 8.586, 5.708], [4.364, -0.076, 19.956], [4.397, 6.359, 8.585], [4.321, 5.8, 7.088], [5.771, 6.625, 12.398], [3.088, 0.092, 14.066], [8.978, 8.908, 9.942], [7.788, 4.697, 11.651], [8.399, 6.2, 11.541], [0.946, 1.65, 8.35], [9.35, 7.536, 9.106], [2.76, 8.645, 8.119], [5.994, 1.383, 9.613], [4.16, 2.413, 12.365], [8.089, 6.135, 5.482], [7.242, 4.876, 6.129], [7.219, 7.249, 11.992], [4.656, 2.318, 9.536], [4.045, 1.28, 13.504], [6.336, 0.711, 5.226], [5.182, 5.951, 11.064], [2.85, 4.971, 10.288], [6.229, 2.314, 7.265], [7.661, 3.243, 13.789], [3.031, 3.562, 12.562], [0.662, 1.818, 6.739], [0.393, 9.435, 6.132], [3.767, 2.085, 8.2], [6.037, 2.273, 5.668], [2.039, 2.406, 6.163], [8.977, 3.139, 7.937], [6.831, 1.205, 8.266], [1.54, 9.046, 11.8], [0.237, 0.528, 5.833], [6.647, 10.227, 7.645], [4.456, 2.57, 5.527], [3.451, 2.866, 6.782], [0.727, 6.342, 12.587], [1.895, 8.942, 5.69], [2.058, 4.032, 11.345], [9.952, 2.892, 6.654], [6.951, 3.549, 5.156], [3.434, 4.455, 7.065], [9.718, 8.455, 5.539], [8.378, 7.651, 6.074], [5.076, 3.89, 9.515], [9.876, 1.177, 10.607], [3.227, 8.516, 6.545], [5.329, 7.272, 15.724], [9.632, 6.617, 12.526], [2.678, 9.668, 12.771], [3.613, 6.975, 6.218], [5.617, 3.09, 12.276], [6.143, 5.395, 13.497], [6.135, 9.835, 6.148], [8.807, 6.312, 9.998], [0.512, 7.299, 8.984], [1.629, 7.424, 11.77], [0.296, 9.447, 7.745], [5.799, 5.492, 6.522], [6.805, 4.046, 12.77], [1.538, 9.494, 10.23], [1.889, -0.003, 22.116], [5.724, 8.752, 21.637], [9.279, 8.476, 17.958], [0.52, 0.001, 23.589], [4.225, 8.95, 17.767], [9.726, 1.747, 23.217], [1.888, 6.997, 22.115], [9.726, 8.746, 23.219], [1.436, 2.737, 10.659], [1.716, 1.437, 17.806], [1.608, 3.496, 19.864], [4.333, 7.046, 19.611], [5.769, 7.0, 23.595], [8.305, -0.151, 17.774], [8.581, -0.003, 23.645], [2.765, 7.005, 18.246], [3.001, 1.747, 21.833], [10.697, 5.201, 19.558], [9.834, 2.383, 17.61], [9.539, 2.066, 14.818], [0.521, 7.0, 23.59], [8.58, 3.498, 23.644], [4.473, 8.746, 23.22], [7.137, 6.998, 22.121], [6.553, 5.655, 17.918], [0.473, 5.253, 21.632], [3.374, 3.172, 17.594], [8.249, 1.748, 21.833], [7.113, 10.374, 15.783], [1.586, 0.104, 20.044], [8.164, 3.488, 18.201], [1.888, 3.498, 22.116], [5.534, 8.782, 19.582], [8.58, 6.996, 23.646], [5.769, -0.001, 23.594], [8.25, 5.248, 21.832], [7.189, 1.618, 18.117], [5.65, 1.639, 19.486], [8.251, 8.747, 21.833], [5.769, 3.499, 23.595], [4.473, 5.247, 23.221], [4.028, 5.274, 17.743], [9.62, 6.997, 19.946], [4.474, 1.746, 23.222], [5.551, 5.069, 16.071], [3.87, 5.356, 14.92], [0.474, 8.752, 21.633], [5.723, 5.252, 21.638], [6.842, 7.061, 20.022], [0.52, 3.499, 23.588], [3.328, 3.498, 23.644], [1.627, 6.925, 19.961], [7.538, 4.004, 16.278], [0.34, 1.905, 19.485], [4.831, 3.296, 16.336], [7.138, -0.004, 22.122], [6.896, -0.118, 19.962], [1.807, 3.4, 16.131], [6.848, 3.602, 19.853], [3.329, -0.003, 23.644], [3.513, 7.201, 14.573], [0.473, 1.752, 21.631], [3.002, 8.748, 21.829], [1.689, 8.828, 18.212], [9.725, 5.247, 23.218], [7.137, 3.498, 22.121], [5.722, 1.753, 21.637], [5.339, 5.225, 19.508], [9.682, 0.113, 19.255], [3.328, 6.997, 23.643], [10.667, 8.764, 19.54], [3.001, 5.248, 21.831], [1.334, 5.487, 17.871], [9.534, 3.452, 19.832], [9.598, 0.05, 16.189], [6.796, 8.768, 17.852], [3.959, 9.512, 14.982], [0.851, 4.873, 11.968], [1.242, 5.334, 15.81], [9.157, 10.127, 11.5], [1.492, 6.408, 14.024], [8.762, 3.672, 15.033], [5.564, 9.174, 16.199], [4.405, 3.379, 19.413], [8.53, 0.495, 14.748], [8.136, 6.94, 18.498], [4.284, 1.323, 17.891], [2.93, -0.079, 18.512], [4.69, 7.6, 12.998], [0.556, 1.641, 16.078], [0.163, 9.449, 12.509], [8.163, 0.025, 13.108], [9.981, 4.882, 15.158], [2.315, 7.097, 16.248], [9.18, 5.296, 18.108]]}, "run_times": ["melt and quench of 2 cells with the learned potential PET-MAD, 64 runs (167 atoms): 3,048 to 6,376 s each on 4 vCPUs (AMD EPYC, Intel Xeon).", "r²SCAN relaxation, 128 runs (167 atoms): 121 to 1,069 s each on 16 vCPUs (AMD EPYC, Intel Xeon).", "HSE06 single point, 2 runs (167 atoms): 649 to 962 s each on 16 vCPUs (Intel Xeon)."]}